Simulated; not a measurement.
{"material": "amorphous As₃₄S₃₄Se₃₂", "family": "infrared chalcogenide glasses", "design": {"base": "Se", "second": "S", "second_percent": 34, "third": "As", "third_percent": 34, "fourth": null, "fourth_percent": 0}, "nominal_atomic_percent": {"As": 34.0, "S": 34.0, "Se": 32.0}, "method": "One cell of this glass, which learned potentials quenched from the melt and DFT then relaxed. One cell's values scatter about the glass's. The melts were cooled under a load, which was chosen to bring six trial glasses near their measured densities. So fast a quench leaves more disorder than a real glass has, and the composition may really crystallise or unmix. VASP then calculated the cells in r²SCAN+rVV10 at one k-point, without spin. A cell counts as relaxed if no force is over 0.15 eV/Å. A learned potential proposes how the ions follow a strain or a field, and directions in which it slides are pinned. That can leave one cell's modulus a fifth too high. The moduli are Voigt's averages, an upper bound. Neighbours are counted within 0.4 Å of the sum of their covalent radii but not across four-membered rings, and their means are over the atoms. The mean bond length averages each kind of bond's median. The formation energy is from the elements' crystals and molecules, whose runs had their own cutoff and k-meshes, with no correction. The electrons' responses are plain r²SCAN's. The spectrum is of independent electrons on a finer mesh, with the empty bands raised by HSE06's shift. Tauc's line is fitted where α is 100,000 to 400,000 per cm. The index is at 1550 nm, from that spectrum alone. The index leaves out the defects' absorption, below the Tauc gap or under 0.25 eV in r²SCAN. A nearly gapless cell's index can be a fifth from the others'.", "check_against_measurements": {"summary": "Against measurements on chalcogenide films and glasses, this method's mean error, and its root-mean-square error in a change, were: density 3% low and 4% (32 cases, and 1 with no value); Young's modulus 14% low and 20% (32 cases); index 7% high and 11% (18 cases); dielectric constant κ 4% high and 24% (8 cases, and 2 with no value); Tauc gap 22% low and 29% (27 cases). Over amorphous materials of all sorts, they were 1% high and 2% for 50 bond lengths, and 1% high and 13% for 53 coordination numbers. Between like materials the Tauc gap did no better than predicting no change. There were too few cases to judge dielectric constant κ. No formation energy or thermal conductivity was compared.", "properties": {"density": {"bar": "met", "least_change_taken_as_resolved": "10%"}, "Young's modulus": {"bar": "missed, with an error in a change of 20%, against a bar of 13% and 44% for predicting no change", "least_change_taken_as_resolved": "22%"}, "refractive index": {"bar": "missed, with an error in a change of 11%, against a bar of 3.5% and 22% for predicting no change", "least_change_taken_as_resolved": "13%"}, "mean bond length": {"bar": "missed, with an error in a change of 2.7% among films, against a bar of 2% and 22% for predicting no change", "least_change_taken_as_resolved": "4%"}, "mean coordination number": {"bar": "missed, with an error in a change of 13% (15% among films), against a bar of 10% and 69% for predicting no change", "least_change_taken_as_resolved": "17%"}}, "failed": {"Tauc gap, between like materials": "an error in a change of 29%, against a bar of 9% and 24% for predicting no change"}}, "atoms_in_the_cell": {"As": 34, "S": 34, "Se": 32}, "density_g_per_cm3": 3.691, "youngs_modulus_gpa": 14.255, "mean_coordination": 2.34, "mean_bond_length_angstrom": 2.333, "formation_energy_ev_per_atom": -0.045, "bulk_modulus_gpa": 13.197, "shear_modulus_gpa": 5.4, "failures": [], "structure_from_the_learned_potential": {"cubic_cell_side_angstrom": 14.036, "positions_angstrom": {"As": [[4.447, 4.562, 3.129], [2.044, 5.628, 1.122], [12.584, 9.412, 8.448], [4.4, 1.194, 9.417], [1.153, 10.929, 5.797], [2.041, 6.197, 11.727], [6.646, 1.516, 11.992], [2.088, 12.67, 2.51], [6.045, 10.232, 4.705], [9.063, 12.003, 7.664], [6.355, 4.685, 13.056], [3.406, 7.566, 8.471], [11.768, 2.492, 9.109], [11.937, 2.894, 2.406], [5.478, 13.6, 3.483], [9.013, 5.098, 1.457], [0.061, 0.146, 5.214], [4.506, 14.024, 0.21], [8.612, 8.879, 12.735], [11.498, 7.527, 0.991], [6.922, 6.814, 3.75], [6.057, 7.484, 10.967], [10.23, 13.922, 1.331], [12.615, 12.234, 11.086], [9.77, 7.113, 8.641], [9.118, 1.22, 7.444], [1.41, 12.243, 12.567], [6.852, 11.761, 11.942], [13.408, 3.664, 5.141], [13.761, 9.715, 0.731], [3.87, 12.086, 9.79], [7.764, 4.479, 7.659], [0.974, 2.688, 10.021], [4.745, 3.325, 6.645]], "S": [[11.804, 10.19, 11.635], [0.062, 3.055, 3.053], [12.254, 11.689, 3.444], [7.095, 6.07, 0.67], [7.645, 2.443, 8.643], [12.516, 6.222, 2.575], [11.155, 12.205, 6.812], [9.019, 0.197, 3.232], [0.236, 2.019, 6.446], [13.09, 7.547, 9.678], [7.669, 9.32, 6.016], [3.289, 6.639, 13.532], [7.744, 9.019, 10.643], [12.227, 0.679, 1.986], [4.493, 1.69, 12.746], [5.246, 1.221, 1.979], [5.721, 13.347, 9.38], [4.267, 11.932, 2.471], [13.393, 12.91, 13.132], [10.44, 2.852, 10.966], [3.274, 10.95, 6.591], [2.901, 5.332, 8.621], [10.553, 5.796, 13.942], [6.2, 2.323, 5.22], [6.357, 8.878, 2.955], [13.293, 7.751, 13.659], [0.52, 11.28, 10.509], [2.633, 13.976, 10.105], [7.714, 2.927, 13.446], [11.236, 7.083, 10.401], [5.66, 7.534, 8.763], [7.182, 7.334, 5.937], [11.04, 8.243, 7.174], [3.175, 3.677, 1.475]], "Se": [[0.94, 8.825, 2.66], [9.622, 13.738, 9.275], [3.59, 1.298, 7.166], [7.612, 12.567, 2.791], [1.864, 10.188, 13.866], [13.095, 3.823, 13.226], [10.885, 11.593, 1.72], [4.054, 9.156, 5.531], [3.726, 4.842, 10.598], [11.167, 2.874, 4.716], [3.384, 6.708, 2.794], [9.948, 10.875, 12.659], [4.481, 11.335, 12.01], [9.286, 6.709, 3.236], [7.725, 13.57, 6.403], [1.085, 2.936, 12.477], [7.823, 3.825, 5.283], [2.287, 0.32, 4.211], [7.041, 10.32, 13.876], [7.377, 13.714, 13.336], [7.572, 5.57, 11.141], [2.614, 8.289, 10.615], [11.379, 10.676, 5.197], [13.265, 7.786, 3.93], [3.157, 4.381, 5.185], [13.393, 4.285, 9.259], [2.07, 0.17, 0.607], [10.129, 4.958, 7.544], [0.44, 8.929, 7.048], [13.411, 0.903, 9.835], [0.552, 12.787, 7.172], [11.463, 2.177, 12.771]]}}, "structure_relaxed_by_dft": {"cubic_cell_side_angstrom": 14.049, "positions_angstrom": {"As": [[4.533, 4.702, 3.097], [2.041, 5.626, 1.083], [12.582, 9.546, 8.662], [4.396, 1.392, 9.454], [1.207, 10.732, 6.009], [2.051, 6.174, 11.709], [6.614, 1.572, 12.003], [2.176, 12.6, 2.578], [5.884, 10.305, 4.786], [8.998, 12.018, 7.578], [6.331, 4.705, 13.078], [3.281, 7.335, 8.35], [11.655, 2.509, 9.219], [11.977, 2.823, 2.469], [5.556, 13.6, 3.471], [9.012, 5.176, 1.405], [0.165, 13.95, 5.303], [4.511, 14.046, 0.236], [8.563, 8.907, 12.538], [11.621, 7.447, 0.901], [6.986, 6.997, 3.727], [5.953, 7.395, 10.85], [10.169, 13.955, 1.437], [12.701, 12.194, 11.15], [9.716, 7.096, 8.81], [9.172, 1.168, 7.336], [1.504, 12.348, 12.633], [6.781, 11.813, 11.762], [13.552, 3.492, 5.244], [13.807, 9.681, 0.587], [3.805, 12.297, 9.66], [8.126, 4.61, 7.51], [0.888, 2.653, 10.086], [4.932, 3.542, 6.708]], "S": [[11.916, 10.133, 11.751], [0.103, 2.979, 3.097], [12.207, 11.589, 3.343], [7.079, 6.118, 0.644], [7.897, 2.6, 8.532], [12.622, 6.136, 2.48], [11.077, 12.224, 6.635], [9.102, 0.017, 3.465], [0.288, 1.783, 6.523], [12.953, 7.561, 9.722], [7.529, 9.459, 6.112], [3.275, 6.687, 13.514], [7.585, 9.011, 10.486], [12.225, 0.609, 2.066], [4.46, 1.695, 12.775], [5.353, 1.218, 1.966], [5.706, 13.543, 9.471], [4.348, 11.935, 2.416], [13.465, 12.954, 13.177], [10.365, 2.845, 11.111], [3.289, 10.448, 6.931], [2.805, 5.097, 8.693], [10.552, 5.78, 13.856], [6.343, 2.505, 5.242], [6.455, 9.072, 2.984], [13.445, 7.652, 13.599], [0.662, 11.381, 10.564], [2.594, 0.142, 10.055], [7.672, 2.954, 13.529], [11.168, 7.106, 10.571], [5.538, 7.26, 8.643], [7.226, 7.458, 5.94], [10.53, 8.9, 7.786], [3.252, 3.726, 1.497]], "Se": [[0.926, 8.862, 2.571], [9.638, 13.728, 9.199], [3.722, 1.534, 7.158], [7.686, 12.48, 2.863], [1.927, 10.196, 13.8], [13.08, 3.791, 13.274], [10.845, 11.599, 1.607], [3.991, 8.964, 5.44], [3.741, 4.788, 10.654], [11.275, 2.848, 4.809], [3.312, 6.78, 2.774], [9.942, 10.886, 12.466], [4.414, 11.303, 11.805], [9.334, 6.887, 3.103], [7.576, 13.627, 6.44], [1.051, 2.858, 12.558], [7.96, 4.001, 5.124], [2.46, 0.009, 4.465], [7.02, 10.362, 13.701], [7.372, 13.705, 13.228], [7.533, 5.551, 11.122], [2.536, 8.219, 10.444], [11.317, 10.619, 5.093], [13.221, 7.814, 3.766], [3.378, 4.672, 5.253], [13.307, 4.267, 9.379], [2.087, 0.202, 0.763], [10.469, 5.197, 7.44], [0.144, 8.783, 7.014], [13.291, 0.915, 9.922], [0.513, 12.599, 7.333], [11.456, 2.125, 12.863]]}}, "run_times": ["melt and quench on a learned NEP in LAMMPS, and an anneal on PET-MAD-S 1.6, 6 runs (100 atoms): 770 to 1,305 s each on 4 vCPUs (AMD EPYC, Intel Xeon).", "r²SCAN+rVV10 relaxation in VASP, 6 runs (100 atoms): 629 to 2,276 s each on 16 vCPUs (AMD EPYC, Intel Xeon).", "r²SCAN response to a field in VASP, with no result, 2 runs: 111 to 137 s each on 16 vCPUs (AMD EPYC, Intel Xeon).", "r²SCAN+rVV10 elastic constants in VASP, 6 runs (100 atoms): 761 to 1,337 s each on 16 vCPUs (AMD EPYC, Intel Xeon).", "HSE06 levels in VASP, 4 runs (100 atoms): 229 to 1,795 s each on 16 vCPUs (AMD EPYC, Intel Xeon).", "r²SCAN optical spectrum in VASP, 4 runs (100 atoms): 367 to 949 s each on 16 vCPUs (AMD EPYC, Intel Xeon).", "r²SCAN response to a field in VASP, 2 runs (100 atoms): 1,091 to 1,619 s each on 16 vCPUs (AMD EPYC, Intel Xeon).", "r²SCAN+rVV10 force constants in VASP, 2 runs (100 atoms): 450 to 1,255 s each on 16 vCPUs (AMD EPYC)."]}